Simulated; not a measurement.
{"material": "Cmcm ScGe₂(010) on I4₁md NbP(001)", "family": "joints between two conductors", "design": {"substrate": "NbP", "film": "ScGe2", "fit": 1}, "method": "One abrupt interface between two stoichiometric slabs in vacuum, at 0 K, with the film strained to the substrate. Indices are on the axes of each space group's standard setting. Each crystal was relaxed beforehand in r²SCAN+rVV10 in VASP. The learned potential PET-MAD ranked its faces and endings, and with D3 chose the arrangement, and but for magnetic metals and some other magnets set the film's thinning and inner displacements and each slab's far face, which DFT holds as they are. On earlier builds of our DFT code (PAW, 480 eV, dipole correction), r²SCAN+rVV10 first relaxed up to 6 Å on each side of the interface, and the same atoms of each slab alone, for up to three pairs of endings. The reported pair is the one that then had the highest work of separation less the cost of its two cuts, which is the potential's less what the bare slabs gain in DFT. The (001) of NbP is cut with its metal outermost. Wherever its bare slab's outer plane isn't yet wholly of P, the method starts that slab again with its outer bilayer slid and turned over, so that each Nb lies over an atom of P in the next bilayer, and each P over one of Nb. The film is then joined to the substrate again. PET-MAD, with D3, tries 48 placings of the two relaxed slabs as rigid bodies, and r²SCAN+rVV10 relaxes the best. That cell ends 1.13 J/m² above the first, so the first is reported. In the reported joined cell, NbP's outer plane is still wholly of Nb. The other bare slab is the search's own, and may not be its lowest.", "check_against_measurements": {"summary": "The works were compared with published values for 30 pairs. The 6 pairs of solid elements, whose values rest on estimated surface energies, were 0.27 J/m² off (root mean square), but the 24 of a metal on a carbide, nitride or boride, mostly measured as liquid drops and then raised by 28% (the median by which the solid metals' calculated surface energies exceed their liquids' measured surface tensions), were 1.3 J/m² too high on average, and their differences hardly beat predicting none (1.15 against 1.26 J/m²). The work functions of 41 faces, nearly all of elements, were 0.31 eV off, and 0.11 eV too low on average. Works between other compounds, and the distance, are unchecked. About a fifth of the library was added after this comparison: most of its magnets, ordered alloys and semimetals, every crystal of over 24 atoms, and those with Pr, Nd or a noble gas.", "properties": {"work of separation": {"bar": "missed, with an error in a change of 1.18 J/m², against a bar of 0.45 and 1.44 for predicting no change", "least_change_taken_as_resolved": "1.45 J/m²"}, "contact potential": {"bar": "missed, with an error in a change of 0.41 eV, against a bar of 0.30 and 0.82 for predicting no change", "least_change_taken_as_resolved": "0.45 eV"}}}, "warnings": ["Nothing tests how far the two crystals would react in time, or whether this interface could be grown. Other faces, endings or oxygen contents can give very different values."], "caution": "Some of these results are doubtful; see the notes after them.", "substrate": {"formula": "NbP", "space_group": "I4_1md", "lattice_lengths_A": [3.334, 3.334, 11.399], "face": "(001)", "cells_in_the_ending": 1, "outer_planes_before_relaxing": "Nb, P at 0.9 Å, Nb at 2.8 Å", "on_the_relaxed_bare_face": "each element's outermost atom lies at a depth of 0.0 Å for P and 0.8 Å for Nb", "bare_work_function_eV": 4.59}, "film": {"formula": "ScGe2", "space_group": "Cmcm", "lattice_lengths_A": [3.868, 14.955, 3.777], "face": "(010)", "cells_in_the_ending": 1, "outer_planes_before_relaxing": "Ge₂, Sc at 2.2 Å, Ge at 2.9 Å", "on_the_relaxed_bare_face": "each element's outermost atom lies at a depth of 0.0 Å for Ge and 2.4 Å for Sc", "note": "The lattice lengths are the unstrained crystal's, and the bare levels the strained film's.", "bare_work_function_eV": 5.13}, "fit": "4 cells of ScGe₂(010) on 5 of NbP(001), with [100] along [2-10], in 55.6 Å² and 98 atoms; the film is strained by −1.3% and −3.6% in the plane and +2.5% along its normal", "values": {"work_of_separation_J_per_m2": 2.65, "shortest_distance_across_A": 2.63, "contact_potential_eV": 0.54}, "standard_errors": {}, "definitions": {"work_of_separation_J_per_m2": "The energy to part the interface into two relaxed slabs, with the film still strained.", "shortest_distance_across_A": "The shortest distance between an atom of the substrate and one of the film.", "contact_potential_eV": "The film's work function less the substrate's, on the bare faces that join."}, "search": ["the learned potential PET-MAD, with D3's dispersion, relaxed 32 placings of 2 pairs of endings, and has a work of separation of 4.02 J/m² for this one, against its own bare slabs", "NbP ends, before relaxing and in one cell of its face, in Nb, P at 0.9 Å, Nb at 2.8 Å", "ScGe₂ ends, before relaxing and in one cell of its face, in Ge₂, Sc at 2.2 Å, Ge at 2.9 Å"], "other_endings": ["ranked 1.16 J/m² behind, before the first pair was started again, was the pair with ScGe₂ ending in Sc, Ge at 0.7 Å, Ge at 2.4 Å", "only the first pair of endings was started again, so the others' values aren't given"], "bonding": "shortest distance across 2.63 Å (Ge–Nb, the film's atom first); contacts within 1.17 times their covalent radii and 0.7 Å of both atoms' shortest: Ge–Nb 28.8 per nm² at 2.63–2.95 Å", "structure": {"cell_A": [[3.334, 6.669, 0.0], [-6.669, 3.334, 0.0], [0.0, 0.0, 40.32]], "symbols": "P Nb P Nb P Nb P Nb P Nb P Nb P Nb P Nb P Nb P Nb P Nb P Nb P Nb P Nb P Nb P Nb P Nb P Nb P Nb P Nb P Nb P Nb P Nb P Nb P Nb Sc Ge Ge Sc Ge Ge Sc Ge Ge Sc Ge Ge Sc Ge Ge Sc Ge Ge Sc Ge Ge Sc Ge Ge Sc Ge Ge Sc Ge Ge Sc Ge Ge Sc Ge Ge Sc Ge Ge Sc Ge Ge Sc Ge Ge Sc Ge Ge", "substrate_atoms": 50, "positions_from_the_learned_potential_A": [[-1.67, 4.99, 6.52], [0.0, 6.66, 7.4], [-3.33, 4.99, 9.34], [-1.67, 6.66, 10.3], [-3.33, 3.33, 12.19], [-1.67, 5.0, 13.14], [-1.67, 3.33, 15.04], [-0.01, 5.0, 15.97], [-1.68, 5.01, 17.87], [0.02, 6.63, 18.79], [-1.67, 8.33, 6.52], [-3.33, 3.33, 7.4], [-3.33, 8.33, 9.34], [-5.0, 3.33, 10.3], [-3.33, 6.67, 12.19], [-1.67, 8.34, 13.14], [-1.68, 6.67, 15.04], [-0.01, 8.34, 15.95], [-1.64, 8.35, 17.88], [-3.37, 3.38, 18.78], [-5.0, 4.99, 6.52], [-3.33, 6.66, 7.4], [0.0, 1.66, 9.34], [-5.0, 6.66, 10.3], [-6.67, 3.33, 12.19], [-5.0, 5.0, 13.14], [-5.01, 3.34, 15.04], [-3.34, 5.01, 15.97], [-5.01, 5.04, 17.89], [-3.28, 6.71, 18.8], [1.67, 4.99, 6.52], [-3.33, 9.99, 7.4], [0.0, 4.99, 9.34], [1.67, 6.66, 10.3], [0.0, 3.33, 12.19], [1.67, 5.0, 13.14], [1.66, 3.33, 15.04], [-3.34, 8.34, 15.98], [1.66, 4.97, 17.89], [-0.01, 0.01, 18.9], [-1.67, 1.66, 6.52], [0.0, 3.33, 7.4], [0.0, 8.33, 9.34], [-1.67, 3.33, 10.3], [0.0, 6.67, 12.19], [-1.67, 1.67, 13.14], [1.66, 6.66, 15.04], [-0.01, 1.67, 15.98], [-1.71, 1.67, 17.87], [-0.07, 3.3, 18.79], [0.82, 5.84, 33.8], [-3.34, 1.67, 33.48], [1.66, 7.51, 31.68], [-2.51, 3.34, 30.9], [-3.34, 1.67, 28.73], [-0.83, 2.51, 28.68], [-1.67, 0.84, 26.48], [-0.84, 6.68, 25.71], [-0.84, 2.5, 24.05], [-3.34, 1.68, 23.18], [-2.03, 3.21, 21.06], [1.51, 7.18, 20.98], [-0.84, 2.51, 33.8], [-1.68, 5.01, 33.48], [-0.01, 4.17, 31.68], [-0.84, 6.67, 30.9], [-1.67, 5.01, 28.73], [0.83, 5.84, 28.68], [-0.01, 4.18, 26.48], [-2.51, 3.34, 25.71], [0.83, 5.85, 24.05], [-1.67, 5.01, 23.27], [-1.32, 6.81, 21.06], [0.13, 4.64, 21.06], [-2.51, 7.51, 33.8], [-0.01, 0.01, 33.48], [-1.68, 9.17, 31.68], [0.82, 1.67, 30.9], [-0.0, 0.01, 28.73], [-4.17, 4.17, 28.68], [-5.01, 2.51, 26.48], [2.49, 5.01, 25.71], [-4.18, 4.17, 24.05], [-0.01, 0.01, 23.19], [0.52, 1.84, 21.0], [-4.85, 2.83, 20.98], [-4.18, 4.18, 33.8], [1.66, 3.34, 33.48], [-3.34, 5.84, 31.68], [2.49, 5.0, 30.9], [1.66, 3.34, 28.73], [-2.5, 7.51, 28.68], [-3.34, 5.84, 26.48], [0.83, 1.67, 25.71], [-2.52, 7.51, 24.05], [1.66, 3.34, 23.21], [-3.86, 8.18, 21.0], [-3.48, 5.37, 21.06]], "relaxed_positions_A": [[-1.67, 4.99, 6.52], [0.0, 6.66, 7.4], [-3.33, 4.99, 9.34], [-1.67, 6.66, 10.3], [-3.33, 3.33, 12.19], [-1.67, 5.0, 13.14], [-1.67, 3.34, 15.04], [-0.0, 5.0, 16.0], [-1.67, 5.0, 17.88], [0.02, 6.64, 18.8], [-1.67, 8.33, 6.52], [-3.33, 3.33, 7.4], [-3.33, 8.33, 9.34], [-5.0, 3.33, 10.3], [-3.33, 6.67, 12.19], [-1.67, 8.34, 13.14], [-1.67, 6.67, 15.04], [-0.0, 8.34, 15.98], [-1.64, 8.34, 17.9], [-3.35, 3.37, 18.8], [-5.0, 4.99, 6.52], [-3.33, 6.66, 7.4], [0.0, 1.66, 9.34], [-5.0, 6.66, 10.3], [-6.67, 3.33, 12.19], [-5.0, 5.0, 13.14], [-5.01, 3.34, 15.04], [-3.34, 5.0, 16.0], [-5.0, 5.04, 17.91], [-3.28, 6.7, 18.81], [1.67, 4.99, 6.52], [-3.33, 9.99, 7.4], [0.0, 4.99, 9.34], [1.67, 6.66, 10.3], [0.0, 3.33, 12.19], [1.67, 5.0, 13.14], [1.67, 3.33, 15.04], [-3.33, 8.34, 16.0], [1.67, 4.97, 17.91], [-0.0, 0.0, 18.89], [-1.67, 1.66, 6.52], [0.0, 3.33, 7.4], [0.0, 8.33, 9.34], [-1.67, 3.33, 10.3], [0.0, 6.67, 12.19], [-1.67, 1.67, 13.14], [1.67, 6.67, 15.04], [-0.0, 1.67, 16.0], [-1.7, 1.66, 17.9], [-0.06, 3.3, 18.81], [0.83, 5.84, 33.82], [-3.34, 1.67, 33.5], [1.66, 7.5, 31.7], [-2.51, 3.33, 30.93], [-3.34, 1.67, 28.75], [-0.83, 2.5, 28.7], [-1.67, 0.84, 26.5], [-0.84, 6.67, 25.73], [-0.83, 2.5, 24.07], [-3.34, 1.67, 23.13], [-1.98, 3.21, 21.05], [1.52, 7.1, 20.98], [-0.84, 2.51, 33.82], [-1.67, 5.01, 33.5], [-0.01, 4.17, 31.7], [-0.84, 6.67, 30.93], [-1.67, 5.0, 28.75], [0.84, 5.84, 28.7], [-0.0, 4.17, 26.5], [-2.5, 3.34, 25.73], [0.83, 5.84, 24.08], [-1.67, 5.01, 23.28], [-1.36, 6.8, 21.05], [0.13, 4.71, 21.02], [-2.51, 7.51, 33.82], [-0.01, 0.0, 33.5], [-1.67, 9.17, 31.7], [0.83, 1.67, 30.93], [-0.0, 0.0, 28.75], [-4.17, 4.17, 28.7], [-5.0, 2.51, 26.5], [2.5, 5.01, 25.73], [-4.17, 4.18, 24.08], [-0.0, 0.0, 23.23], [0.43, 1.81, 21.01], [-4.87, 2.91, 20.98], [-4.17, 4.17, 33.82], [1.66, 3.34, 33.5], [-3.34, 5.84, 31.7], [2.49, 5.0, 30.93], [1.67, 3.34, 28.75], [-2.5, 7.51, 28.7], [-3.34, 5.84, 26.5], [0.83, 1.67, 25.73], [-2.51, 7.51, 24.07], [1.66, 3.34, 23.16], [-3.77, 8.2, 21.01], [-3.47, 5.3, 21.02]], "largest_force_eV_per_A": 0.047}, "notes_on_the_results": {"warnings": ["Alone, the slab of NbP has rearranged, moving an atom of Nb by 2.0 Å. Its bare levels are that slab's, and the work is measured against it.", "The new slab is one more start, and not a search of the face's reconstructions, and the second joined cell is one more placing. A lower joined cell would have a higher work, and could have another line-up and dipole. The comparison with measurements had each search's own bare slabs and joined cell, so it doesn't test a work that is found this way.", "The pairs of endings were ranked before this one was started again, and another could come first if it were too. The standard errors don't allow for that."]}, "run_times": ["structure search with the learned potential PET-MAD and D3 (98 atoms): 144 s on 16 vCPUs (AMD EPYC).", "r²SCAN+rVV10 relaxation of a slab in our DFT code, 5 runs (48 to 98 atoms): 42 to 113 s each on 16 vCPUs (AMD EPYC, Intel Xeon).", "r²SCAN+rVV10 single point of a slab in our DFT code, 5 runs (48 to 98 atoms): 31 to 156 s each on 16 vCPUs (AMD EPYC).", "r²SCAN+rVV10 single point of a slab in our DFT code, 2 runs (98 atoms): 59 to 66 s each on 16 vCPUs (AMD EPYC).", "r²SCAN+rVV10 single point of a slab in our DFT code, 3 runs (48 to 50 atoms): 37 to 47 s each on 8 vCPUs (AMD EPYC).", "r²SCAN+rVV10 relaxation of a slab in our DFT code, 2 runs (50 to 98 atoms): 59 to 111 s each on 8 vCPUs (AMD EPYC).", "search of a film's placings with the learned potential PET-MAD and D3 (98 atoms): 46 s on 16 vCPUs (Intel Xeon)."]}